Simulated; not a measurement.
{"stack_from_the_bottom_up": "Ir(111) | about 12 S atoms per nm² | Ir(111)", "subject": "The electrical resistance and the adhesion of a join that holds foreign atoms, such as an etch, a precursor or the air leaves, as at the floor of a via in a chip's wiring.", "series": ["Conductors on both sides of about 12 S atoms per nm² (what changes is the conductor)", "S between two crystals of Ir(111) (what changes is its amount)", "About 12 foreign atoms per nm² between two crystals of Ir(111) (what changes is their element)"], "method": {"structure": "Plane-wave PAW r²SCAN in our DFT code, at 0 K, with a smooth cutoff centred on 570 eV and no spin–orbit coupling. The slab has 97 atoms and 58 Å², with vacuum beyond it and a dipole correction. Its crystals share one plane lattice, at which each bulk was relaxed along the normal. Each lead's outer planes keep that bulk's spacing, and the upper ones move as one block. The rest was relaxed with 12 k-points in the plane and 0.2 eV of Gaussian smearing, without spin.", "search": "The learned potentials PET-MAD-XS and PET-MAD proposed forms, in 765 relaxations and short anneals. Those varied each crystal's translation and twin, the foreign atoms' places, and the number of each lead's atoms at its face (by whole formula units), which come from or go to its bulk. 4 of 4 independent searches ended within 0.01 J/m² of PET-MAD's lowest. r²SCAN relaxed 14 forms, and the lowest that kept both leads' crystals whole is given. The faces, their orientation and the repeat were chosen, and the foreign atoms were kept at the join and from forming a gas's molecules, so their loss wasn't tried.", "resistance": "Landauer transmission at zero bias between two semi-infinite perfect crystals, from plane-wave PAW DFT in our DFT code, in r²SCAN, PBEsol, LAK (the meta-GGA of Lebeda, Aschebrock and Kümmel) and PBEsol+SOC (with spin–orbit coupling), all on one structure. The junction's potential comes from a slab of 187 atoms, with about 15 Å or more of each crystal, k-points that span 38 Å or more, a Gaussian smearing of 0.1 eV and no search for lower electronic states. Each crystal's potential comes from a bulk run of its own. The plane waves fade out smoothly around 570 eV in r²SCAN, 330 eV in PBEsol, 570 eV in LAK and 330 eV in PBEsol+SOC. The conductance per area, G, is averaged over the electrons' energies at 300 K, with the atoms at rest, and is summed over 100 inequivalent k-points in r²SCAN, on a fixed mesh of 14×14. With G₁ and G₂ the perfect crystals' ballistic conductances, the specific resistance is 1/G − (1/G₁ + 1/G₂)/2, a formula that takes the arriving electrons' directions to be randomised. 1 fΩ m² is 10⁻¹⁵ Ω m².", "adhesion": "The work of separation is the least that was found for a cut at the join, with the foreign atoms free to take any place on either face, so a fast crack may need more. The leads' atoms only relax after each such move, though that can rebuild a face. None comes from or goes to the bulk on parting, so the faces keep any vacancies of the join. The potentials relaxed 876 partings, and r²SCAN their best 4. Those came from two independent searches, whose works agreed within 0.01 J/m². They tried other places for the foreign atoms only in cuts that ran among them or within about a plane of the nearest, though then from any depth, and only relaxed the other cuts. Each half keeps the stack's plane lattice, and was shaken and relaxed by r²SCAN, with no other search for reconstructions. The energies are single points with 28 k-points and 0.15 eV of smearing, extrapolated to none, each with a search for lower electronic states, which tries other magnetic orders in r²SCAN only. PBEsol and RPBE use r²SCAN's structures, scaled evenly to their own mean volume of the two leads."}, "checks_and_errors": {"resistance": "This method missed its lab check. On sharp joins of 27 pairs of elemental metals, the main method differed from the resistances measured in cold, mostly sputtered multilayers by a factor of 1.8 on average, with 16 too high, and several off by over threefold. A magnet counted by a quarter of the sum of its two spins' resistances. Without the 4 pairs that mix most in those samples the mean factor was 1.6. Where two pairs' measurements differ by over 75%, it ordered them rightly 83% of the time. Through a layer of h-BN it was many orders of magnitude under the one measurement, whose transferred sheet may not have been in clean contact. We found no usable measurement for a conducting liner, a residue or a compound's join. As a second code, SIESTA with TBtrans repeated 88 of our smaller junctions in PBEsol, on the same structures and by the same formula. Of those, 53 had a liner or residue, and 81 were drawn at random. It gave no result on 2 more. It hadn't finished 2 more. Our DFT code's whole resistance differed from SIESTA's by a median 1.9%, and by at most 17%.", "adhesion": "Works of adhesion missed our lab check, on 12 similar pairs, nearly all with Cu. Clean cells at 0 K differed from the measurements, most of which were made hot, by 99% of their size on average (10 too high).", "our_tests_of_these_stacks": "In 12 stacks, longer leads with refined k-points moved the resistance by under 4%, but by 9% through graphene. In eight, denser k-points moved the work by under 1%. The structure is far less sure. Nearly tied forms have differed twofold in resistance. In ten such joins a repeat of 1.6 to 2 times the area, with nearly the same amount, changed the resistance by a median 11% and by up to 33%. It changed the work by a median 11% and by up to 43%, except that the weakest join's doubled. Those changes include any misses of the searches. In 12 drawn at random, a search of twice the effort from another seed ended over 0.01 J/m² lower twice and higher twice, by up to 0.09 J/m² (about 4% of a typical work). ", "limits": "A join with foreign atoms is in the lowest form that was found with the conductors' faces free to rearrange, and not as a process would leave it. Leads of one conductor are aligned or twinned, so their clean join has no ordinary grain boundary and little or no resistance, whereas two conductors' has its own. The repeat is too small for wide islands. Semilocal functionals can make an oxide or a halide conduct too well."}, "layers_in_r²SCAN": {"lower Ir": {"crystal": "fcc", "surface_cells": 9, "principal_strains_in_the_plane_percent": [0.0, 0.0], "strain_along_the_normal_percent": 0.0}, "S": {"atoms": {"S": 7}, "atoms_per_nm2": 12.1, "range_of_their_heights_A": 0.66}, "upper Ir": {"crystal": "fcc", "surface_cells": 9, "principal_strains_in_the_plane_percent": [0.0, 0.0], "strain_along_the_normal_percent": 0.0, "least_angle_between_its_closest_rows_and_those_of_the_crystal_below_deg": 0, "orientation": "the lower lead's"}, "the_conductor's_atoms_at_the_join_beyond_two_perfect_faces": 0}, "resistance": {"by_method": {"r²SCAN": {"specific_resistance_fOhm_m2": 0.873, "conductance_per_fOhm_m2": 0.7141, "perfect_crystal's_ballistic_conductance_per_fOhm_m2": 1.9, "percent_of_channels_reflected": 62.3, "change_in_the_resistance_on_every_other_k_point_percent": -1.3}, "PBEsol": {"specific_resistance_fOhm_m2": 0.832, "conductance_per_fOhm_m2": 0.7354, "perfect_crystal's_ballistic_conductance_per_fOhm_m2": 1.9, "percent_of_channels_reflected": 61.2, "change_in_the_resistance_on_every_other_k_point_percent": -1.9}, "LAK": {"specific_resistance_fOhm_m2": 0.913, "conductance_per_fOhm_m2": 0.6895, "perfect_crystal's_ballistic_conductance_per_fOhm_m2": 1.86, "percent_of_channels_reflected": 62.9, "change_in_the_resistance_on_every_other_k_point_percent": -2.2}, "PBEsol+SOC": {"specific_resistance_fOhm_m2": 0.878, "conductance_per_fOhm_m2": 0.6993, "perfect_crystal's_ballistic_conductance_per_fOhm_m2": 1.81, "percent_of_channels_reflected": 61.4, "change_in_the_resistance_on_every_other_k_point_percent": -0.3}}, "range_across_methods_as_percent_of_their_mean": 9.2, "what_it_adds_to_a_via_of_10_by_10_nm_in_r²SCAN_ohm": 8.73}, "adhesion": {"the weakest cut": {"work_of_separation_J_m2": {"r²SCAN": -0.09, "PBEsol": 0.3, "RPBE": -0.66}, "S_atoms_on_each_half": {"lower": 3, "upper": 4}, "outer_layers_of_each_relaxed_half_ending_at_its_face": {"lower": "9 Ir / 9 Ir / 3 S", "upper": "9 Ir / 9 Ir / 4 S"}, "work_functions_of_the_parted_faces_in_r²SCAN_eV": {"lower half": 5.12, "upper half": 4.81}}}, "other_low_forms": [{"r²SCAN_energy_over_the_given_form_J_m2": 0.028, "the_conductor's_atoms_at_the_join_beyond_two_perfect_faces": -1, "r²SCAN_specific_resistance_fOhm_m2": 1.16}, {"upper_lead's_orientation": "turned by 180° about the normal from the given form's", "r²SCAN_energy_over_the_given_form_J_m2": 0.049, "r²SCAN_specific_resistance_fOhm_m2": 1.12}], "with_copper_for_comparison": {"Cu(111) | about 12 S atoms per nm² | Cu(111)": {"specific_resistance_fOhm_m2": {"r²SCAN": 4.55, "PBEsol": 3.68, "LAK": 5.47}, "work_of_separation_J_m2": {"r²SCAN": 0.66, "PBEsol": 0.71, "RPBE": 0.22}, "notes": ["On parting, 2 Cu of the leads moved by over 1 Å (up to 2.3), and the work includes whatever that rebuilding gains."]}}, "bonds_and_charges_in_r²SCAN": {"S": {"its_atoms": {"S": {"atoms": 7, "mean_bader_charge_e": -0.25}}, "their_neighbours": {"S-S": {"shortest_A": 2.92}, "S-Ir": {"shortest_A": 2.24, "within_2.95_A": {"for_each_atom": 4.3, "mean_A": 2.32}}}, "the_leads'_atoms_that_it_touches_beyond_that_range": {"Ir": {"atoms": 18, "mean_bader_charge_e": 0.11}}}, "the leads' deeper relaxed planes": {"lower Ir": {"Ir": {"atoms": 18, "mean_bader_charge_e": 0.0}}, "upper Ir": {"Ir": {"atoms": 18, "mean_bader_charge_e": 0.0}}}, "net_bader_charge_e_per_nm2": {"S": -3.1}}, "notes": ["From the bottom up, the repeat's layers of atoms around the S are 9 Ir / 9 Ir / 7 S (over 0.7 Å) / 9 Ir / 9 Ir, with 2.3, 2.0, 1.9 and 2.3 Å between their mean heights. One plane there is crossed by no bond of under 3.13 Å between the leads' atoms.", "A small or negative work, as in r²SCAN and RPBE, is unsure, since these methods have no long-range dispersion and only r²SCAN relaxed the gap. A negative one can mean that the rearranged halves lie lower, or that the faces repel at that gap in that method."], "structure": {"about": "The relaxed slab. Its first 18 atoms and its next 18 are perfect crystal, which the lower and the upper lead continue.", "cell_A": [[8.1564, 0.0, 0.0], [-4.0782, 7.0637, 0.0], [0.0, 0.0, 38.0]], "atoms_A": [["Ir", 2.719, 3.139, 8.72], ["Ir", 1.359, 5.494, 8.72], ["Ir", 4.078, 0.785, 8.72], ["Ir", 5.438, 3.139, 8.72], ["Ir", 4.078, 5.494, 8.72], ["Ir", 6.797, 0.785, 8.72], ["Ir", 0.0, 3.139, 8.72], ["Ir", -1.359, 5.494, 8.72], ["Ir", 1.359, 0.785, 8.72], ["Ir", 1.359, 3.924, 6.5], ["Ir", 0.0, 6.279, 6.5], ["Ir", 2.719, 1.57, 6.5], ["Ir", 4.078, 3.924, 6.5], ["Ir", 2.719, 6.279, 6.5], ["Ir", 5.438, 1.57, 6.5], ["Ir", -1.359, 3.924, 6.5], ["Ir", -2.719, 6.279, 6.5], ["Ir", 0.0, 1.57, 6.5], ["Ir", -1.364, 2.352, 25.988], ["Ir", -2.724, 4.706, 25.988], ["Ir", -0.005, -0.003, 25.988], ["Ir", 1.354, 2.352, 25.988], ["Ir", -0.005, 4.706, 25.988], ["Ir", 2.714, -0.003, 25.988], ["Ir", 4.073, 2.352, 25.988], ["Ir", 2.714, 4.706, 25.988], ["Ir", 5.433, -0.003, 25.988], ["Ir", -0.005, 1.567, 28.208], ["Ir", -1.364, 3.921, 28.208], ["Ir", -2.724, 6.276, 28.208], ["Ir", 2.714, 1.567, 28.208], ["Ir", 1.354, 3.921, 28.208], ["Ir", -0.005, 6.276, 28.208], ["Ir", 5.433, 1.567, 28.208], ["Ir", 4.073, 3.921, 28.208], ["Ir", 2.714, 6.276, 28.208], ["Ir", 6.794, 0.721, 15.339], ["Ir", 5.4, 3.118, 15.42], ["Ir", 4.022, 5.523, 15.339], ["Ir", 1.38, 0.797, 15.447], ["Ir", 0.032, 3.118, 15.42], ["Ir", -1.362, 5.532, 15.42], ["Ir", 4.055, 0.795, 15.449], ["Ir", 2.716, 3.114, 15.449], ["Ir", 1.411, 5.524, 15.341], ["Ir", 5.429, 1.573, 13.142], ["Ir", 4.076, 3.915, 13.142], ["Ir", 2.716, 6.277, 13.101], ["Ir", 0.003, 1.574, 13.143], ["Ir", -1.362, 3.923, 13.105], ["Ir", -2.714, 6.28, 13.143], ["Ir", 2.717, 1.568, 13.17], ["Ir", 1.354, 3.916, 13.141], ["Ir", -0.01, 6.278, 13.141], ["Ir", 4.075, 2.353, 10.936], ["Ir", 2.718, 4.708, 10.894], ["Ir", 5.436, -0.001, 10.894], ["Ir", -1.36, 2.351, 10.929], ["Ir", -2.722, 4.71, 10.929], ["Ir", 0.0, 0.0, 10.894], ["Ir", 1.36, 2.353, 10.937], ["Ir", 0.0, 4.709, 10.929], ["Ir", 2.718, 0.001, 10.937], ["Ir", 2.716, 4.767, 19.366], ["Ir", 1.409, 7.033, 19.366], ["Ir", 4.111, 2.373, 19.288], ["Ir", -2.699, 4.695, 19.258], ["Ir", 4.023, 7.032, 19.363], ["Ir", -1.362, 2.379, 19.258], ["Ir", -0.027, 4.693, 19.26], ["Ir", -1.361, 7.022, 19.287], ["Ir", 1.323, 2.373, 19.287], ["Ir", 4.082, 3.918, 21.566], ["Ir", 2.716, 6.277, 21.607], ["Ir", 5.434, 1.576, 21.566], ["Ir", -1.362, 3.923, 21.538], ["Ir", -2.714, 6.277, 21.566], ["Ir", 0.001, 1.575, 21.566], ["Ir", 1.351, 3.917, 21.564], ["Ir", -0.01, 6.275, 21.564], ["Ir", 2.716, 1.568, 21.602], ["Ir", 5.436, 3.138, 23.772], ["Ir", 4.074, 5.492, 23.813], ["Ir", 6.793, 0.783, 23.813], ["Ir", -0.006, 3.138, 23.771], ["Ir", -1.364, 5.49, 23.771], ["Ir", 1.355, 0.782, 23.779], ["Ir", 2.715, 3.14, 23.779], ["Ir", 1.354, 5.491, 23.813], ["Ir", 4.077, 0.781, 23.779], ["S", 4.176, 0.726, 17.684], ["S", 2.717, 6.278, 17.379], ["S", 1.258, 0.726, 17.683], ["S", 2.717, 3.253, 17.684], ["S", 0.101, 4.767, 17.023], ["S", 6.794, 2.233, 17.022], ["S", 5.331, 4.767, 17.022]]}, "run_times": ["r²SCAN relaxation of a bulk crystal, in our DFT code (1 atoms): 6 s on 8 vCPUs (AMD EPYC).", "r²SCAN relaxation of the bulk crystals on their common plane lattice, in our DFT code (1 atoms): 10 s on 8 vCPUs (AMD EPYC).", "search for the stack's forms with the learned potentials PET-MAD-XS and PET-MAD, 4 runs (97 atoms): 864 to 1,554 s each on 16 vCPUs (AMD EPYC, Intel Xeon).", "r²SCAN relaxation of the stack, in our DFT code, 14 runs (94 to 97 atoms): 396 to 7,539 s each on 16 vCPUs (AMD EPYC, Intel Xeon).", "r²SCAN single point of a strained bulk crystal, in our DFT code (1 atoms): 11 s on 8 vCPUs (AMD EPYC).", "r²SCAN single point, in our DFT code, in which at least one calculation stopped for want of memory, 3 runs: 543 to 1,473 s each on 16 vCPUs (AMD EPYC, Intel Xeon).", "r²SCAN single point, in our DFT code, 3 runs (96 to 97 atoms): 71 to 83 s each on one H100.", "search for the weakest cut with the learned potentials PET-MAD-XS and PET-MAD, 2 runs (97 atoms): 201 to 346 s each on 16 vCPUs (AMD EPYC).", "r²SCAN relaxation of one of the parted halves, in our DFT code, 8 runs (48 to 49 atoms): 79 to 630 s each on 16 vCPUs (AMD EPYC, Intel Xeon).", "r²SCAN single point, in our DFT code, 2 runs (48 to 49 atoms): 843 to 891 s each on 16 vCPUs (AMD EPYC).", "PBEsol relaxation of a bulk crystal, in our DFT code (1 atoms): 5 s on 8 vCPUs (AMD EPYC).", "PBEsol single point, in our DFT code, 2 runs (48 to 49 atoms): 644 to 742 s each on 16 vCPUs (AMD EPYC, Intel Xeon Platinum 8488C).", "RPBE relaxation of a bulk crystal, in our DFT code (1 atoms): 5 s on 8 vCPUs (AMD EPYC).", "RPBE single point, in our DFT code, 2 runs (48 to 49 atoms): 549 to 716 s each on 16 vCPUs (Intel Xeon, Intel Xeon 6975P-C).", "PBEsol single point, in our DFT code, in which at least one calculation stopped for want of memory: 353 s on 16 vCPUs (AMD EPYC).", "PBEsol single point, in our DFT code (97 atoms): 39 s on one H100.", "RPBE single point, in our DFT code, in which at least one calculation stopped for want of memory: 308 s on 16 vCPUs (AMD EPYC).", "RPBE single point, in our DFT code (97 atoms): 47 s on one H100.", "r²SCAN transmission in our DFT code, 3 runs (186 to 187 atoms): 83 to 133 s each on one H100.", "PBEsol transmission in our DFT code (187 atoms): 96 s on one H100.", "LAK transmission in our DFT code (187 atoms): 118 s on one H100.", "PBEsol+SOC transmission in our DFT code (187 atoms): 439 s on one H100."]}